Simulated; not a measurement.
{"formula": "PtSeS", "space_group": "P3m1", "property": "orbital make-up of the electronic states", "method": {"name": "r²SCAN+rVV10, with Löwdin's projections of the states", "program": "our DFT code", "known_error": "In our tests on 61 crystals, our DFT code and VASP agreed within 0.05 eV on a centre and 1 point on a share nine times in ten, but another choice of orbitals often changes a share by 10 to 60% of itself, and typically moves a centre by 0.1 eV, or by 0.3 for an early metal's d and 0.7 for a metal's p."}, "notes": ["Our DFT code projects the states on free atoms' orbitals, made orthogonal by Löwdin's method, and our own script averages over energy, so counts and shares are approximate.", "A shell's centre is the mean energy of the middle 80% of its filled states, over all its element's atoms, and its marks are the means around their 10% and 90% points. Its count includes its share of the bonds, so a formally empty shell has one too.", "Energies are from the valence-band top, and states are counted down to −12 eV, or −17 for Se 4p and S 3p. A shell may have gaps between its marks, so its centre is a mean and needn't be a level. Weight in a distant band can pull a mark far out, and the centre too.", "The shares of the highest filled and the lowest empty state are means over any states that are degenerate with them. Those within 0.3 eV can differ, since a flatter band nearby can outweigh that state.", "The rest of the states lies in shells that aren't named, such as most elements' outer s, or in no orbital, as between the atoms. Most metals' empty p shells aren't projected on, so their neighbours' counts and shares take in part of that weight.", "These states are calculated without spin–orbit coupling, which would split Pt 5d and Se 4p."], "caution": "The crystal's structure or ground state is in some doubt; see the notes after the results.", "values": {"filled_shells": {"Pt 5d": {"electrons_per_atom": 8.3, "centre_eV": -4.54, "lower_mark_eV": -6.6, "upper_mark_eV": -2.2}, "Se 4p": {"electrons_per_atom": 4.2, "centre_eV": -4.04, "lower_mark_eV": -6.9, "upper_mark_eV": -1.4}, "S 3p": {"electrons_per_atom": 4.4, "centre_eV": -4.0, "lower_mark_eV": -6.8, "upper_mark_eV": -1.3}}, "shares_within_0.3_eV_of_the_valence_band_top_percent": {"S 3p": 50, "Se 4p": 43, "Pt 5d": 5, "the rest": 3}, "shares_within_0.3_eV_of_the_conduction_band_bottom_percent": {"Pt 5d": 39, "Se 4p": 30, "S 3p": 20, "the rest": 10}, "shares_of_the_highest_filled_state_percent": {"S 3p": 53, "Se 4p": 45, "the rest": 2}, "shares_of_the_lowest_empty_state_percent": {"Pt 5d": 44, "Se 4p": 26, "S 3p": 18, "the rest": 12}}, "structure": {"cell": {"a": 3.641, "c": 5.179}, "sites": [["Pt", "1a", 0, 0, 0], ["Se", "1b", "1/3", "2/3", 0.256], ["S", "1c", "2/3", "1/3", 0.7678]], "relaxed_in": "r²SCAN+rVV10", "starting_structure": "a calculated one from the Materials Project"}, "ground_state": {"method": "r²SCAN+rVV10", "program": "our DFT code", "energy_above_hull_meV_per_atom": 11, "magnetic_order": "none"}, "notes_on_the_results": {"notes": ["The remaining notes are on the crystal's structure and ground state.", "In r²SCAN+rVV10, a gap as narrow as this crystal's is often half the real one, or less."]}, "run_times": {"this_property": ["Our DFT code, r²SCAN+rVV10 single point with density of states (3 atoms, 486 k-points, 3,564-point k-mesh for the density of states): 21 s on 4 vCPUs (AMD EPYC)."]}}